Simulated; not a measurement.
{"formula": "Ta4BTe8", "space_group": "Pbam", "property": "shifts of the vibrations at Γ with pressure", "method": {"name": "harmonic modes at Γ, from force constants by displacements in r²SCAN+rVV10, in cells with 2% less and more volume, with the shape and atoms relaxed", "program": "The DFT code, with our own scripts for the modes and their slopes", "known_error": "In our only test on a metal, Sb, the slope was nearly twice the measured one, while in 14 insulators without moments, half of 62 measured slopes, all under 10 cm⁻¹ per GPa, were met within 0.4."}, "notes": ["A Grüneisen parameter is −d ln ν/d ln V, and a slope is that times the frequency over the bulk modulus, both at zero pressure and 0 K.", "Under 50 cm⁻¹ neither a Grüneisen parameter nor a slope counts as a value, since a small error in the forces can change them much.", "In our tests, two codes' Grüneisen parameters differed by up to 0.15 for lines above 170 cm⁻¹, and mostly by up to 0.4 for those from 90 to 150, and none under 90 was compared. For a line near 90 cm⁻¹ that pressure softens fast, they were −5.9 and −4.4.", "In our tests on 20 non-magnetic metals in r²SCAN, 1.5 times the k-points along each axis changed the highest line's Grüneisen parameter by 3% or less in 18, and by 10 and 14% in the other two.", "The k-points can move a metal's low modes far: in our tests a denser mesh raised one by half in one metal, and made a large imaginary one real in another.", "The values leave out spin–orbit coupling."], "caution": "Some of these results are doubtful; see the notes after them.", "values": {"highest_mode_slope_cm-1_per_GPa": -1.3, "highest_mode_gruneisen_parameter": -0.05, "least_gruneisen_parameter_of_modes_from_50_cm-1": -0.5, "modes": [{"frequency_cm-1": 21, "symmetry": "Ag", "allowed_in": "Raman", "gruneisen_parameter": null, "slope_cm-1_per_GPa": null, "kinetic_energy_and_motion": "Te 84%, Ta 16%"}, {"frequency_cm-1": 35, "symmetry": "Au", "allowed_in": "neither Raman nor infrared", "gruneisen_parameter": null, "slope_cm-1_per_GPa": null, "kinetic_energy_and_motion": "Te 51%, Ta 49%"}, {"frequency_cm-1": 39, "symmetry": "B2u", "allowed_in": "infrared", "gruneisen_parameter": null, "slope_cm-1_per_GPa": null, "kinetic_energy_and_motion": "Ta 52%, Te 47%"}, {"frequency_cm-1": 44, "symmetry": "B2g", "allowed_in": "Raman", "gruneisen_parameter": null, "slope_cm-1_per_GPa": null, "kinetic_energy_and_motion": "Te 81%, Ta 19%"}, {"frequency_cm-1": 48, "symmetry": "B3g", "allowed_in": "Raman", "gruneisen_parameter": null, "slope_cm-1_per_GPa": null, "kinetic_energy_and_motion": "Te 80%, Ta 20%"}, {"frequency_cm-1": 53, "symmetry": "B3u", "allowed_in": "infrared", "gruneisen_parameter": 0.8, "slope_cm-1_per_GPa": 1.7, "kinetic_energy_and_motion": "Te 52%, Ta 48%"}, {"frequency_cm-1": 58, "symmetry": "B1g", "allowed_in": "Raman", "gruneisen_parameter": -0.5, "slope_cm-1_per_GPa": -1.2, "kinetic_energy_and_motion": "Te 66%, Ta 34%"}, {"frequency_cm-1": 61, "symmetry": "Au", "allowed_in": "neither Raman nor infrared", "gruneisen_parameter": 0.4, "slope_cm-1_per_GPa": 1.1, "kinetic_energy_and_motion": "Te 91%"}, {"frequency_cm-1": 65, "symmetry": "B2u", "allowed_in": "infrared", "gruneisen_parameter": 0.6, "slope_cm-1_per_GPa": 1.6, "kinetic_energy_and_motion": "Te 86%"}, {"frequency_cm-1": 67, "symmetry": "B1g", "allowed_in": "Raman", "gruneisen_parameter": 0.3, "slope_cm-1_per_GPa": 0.8, "kinetic_energy_and_motion": "Te 91%"}, {"frequency_cm-1": 68, "symmetry": "B1u", "allowed_in": "infrared", "gruneisen_parameter": 0.4, "slope_cm-1_per_GPa": 1.2, "kinetic_energy_and_motion": "Te 83%, Ta 16%"}, {"frequency_cm-1": 69, "symmetry": "B3u", "allowed_in": "infrared", "gruneisen_parameter": 0.1, "slope_cm-1_per_GPa": 0.2, "kinetic_energy_and_motion": "Te 79%, Ta 20%"}, {"frequency_cm-1": 70, "symmetry": "Ag", "allowed_in": "Raman", "gruneisen_parameter": -0.5, "slope_cm-1_per_GPa": -1.4, "kinetic_energy_and_motion": "Te 61%, Ta 39%"}, {"frequency_cm-1": 74, "symmetry": "B3g", "allowed_in": "Raman", "gruneisen_parameter": 1.1, "slope_cm-1_per_GPa": 3.4, "kinetic_energy_and_motion": "Te 77%, Ta 23%"}, {"frequency_cm-1": 74, "symmetry": "B2g", "allowed_in": "Raman", "gruneisen_parameter": 0.8, "slope_cm-1_per_GPa": 2.3, "kinetic_energy_and_motion": "Te 73%, Ta 27%"}, {"frequency_cm-1": 79, "symmetry": "B3g", "allowed_in": "Raman", "gruneisen_parameter": 0.2, "slope_cm-1_per_GPa": 0.8, "kinetic_energy_and_motion": "Te 82%, Ta 18%"}, {"frequency_cm-1": 80, "symmetry": "B1g", "allowed_in": "Raman", "gruneisen_parameter": 0.3, "slope_cm-1_per_GPa": 1.0, "kinetic_energy_and_motion": "Te 68%, Ta 32%"}, {"frequency_cm-1": 80, "symmetry": "B2g", "allowed_in": "Raman", "gruneisen_parameter": 0.4, "slope_cm-1_per_GPa": 1.3, "kinetic_energy_and_motion": "Te 84%, Ta 16%"}, {"frequency_cm-1": 84, "symmetry": "B1u", "allowed_in": "infrared", "gruneisen_parameter": 0.5, "slope_cm-1_per_GPa": 1.9, "kinetic_energy_and_motion": "Te 73%, Ta 27%"}, {"frequency_cm-1": 85, "symmetry": "Au", "allowed_in": "neither Raman nor infrared", "gruneisen_parameter": 0.4, "slope_cm-1_per_GPa": 1.4, "kinetic_energy_and_motion": "Te 76%, Ta 24%"}, {"frequency_cm-1": 88, "symmetry": "Ag", "allowed_in": "Raman", "gruneisen_parameter": 0.2, "slope_cm-1_per_GPa": 0.8, "kinetic_energy_and_motion": "Te 86%"}, {"frequency_cm-1": 92, "symmetry": "B3u", "allowed_in": "infrared", "gruneisen_parameter": 0.4, "slope_cm-1_per_GPa": 1.6, "kinetic_energy_and_motion": "Te 54%, Ta 45%"}, {"frequency_cm-1": 94, "symmetry": "B2u", "allowed_in": "infrared", "gruneisen_parameter": 0.3, "slope_cm-1_per_GPa": 1.3, "kinetic_energy_and_motion": "Te 53%, Ta 46%"}, {"frequency_cm-1": 98, "symmetry": "B1g", "allowed_in": "Raman", "gruneisen_parameter": 0.1, "slope_cm-1_per_GPa": 0.3, "kinetic_energy_and_motion": "Te 93%"}, {"frequency_cm-1": 98, "symmetry": "Ag", "allowed_in": "Raman", "gruneisen_parameter": 0.2, "slope_cm-1_per_GPa": 0.7, "kinetic_energy_and_motion": "Te 84%, Ta 16%"}, {"frequency_cm-1": 102, "symmetry": "B3u", "allowed_in": "infrared", "gruneisen_parameter": 0.0, "slope_cm-1_per_GPa": -0.1, "kinetic_energy_and_motion": "Te 80%, Ta 20%"}, {"frequency_cm-1": 103, "symmetry": "B2u", "allowed_in": "infrared", "gruneisen_parameter": -0.4, "slope_cm-1_per_GPa": -1.6, "kinetic_energy_and_motion": "Te 79%, Ta 20%"}, {"frequency_cm-1": 117, "symmetry": "Au", "allowed_in": "neither Raman nor infrared", "gruneisen_parameter": 0.0, "slope_cm-1_per_GPa": -0.1, "kinetic_energy_and_motion": "Te 95%"}, {"frequency_cm-1": 117, "symmetry": "B3u", "allowed_in": "infrared", "gruneisen_parameter": 0.0, "slope_cm-1_per_GPa": 0.2, "kinetic_energy_and_motion": "Te 83%, Ta 17%"}, {"frequency_cm-1": 118, "symmetry": "B1g", "allowed_in": "Raman", "gruneisen_parameter": 0.5, "slope_cm-1_per_GPa": 2.6, "kinetic_energy_and_motion": "Te 90%"}, {"frequency_cm-1": 118, "symmetry": "B2u", "allowed_in": "infrared", "gruneisen_parameter": 0.2, "slope_cm-1_per_GPa": 0.8, "kinetic_energy_and_motion": "Te 82%, Ta 17%"}, {"frequency_cm-1": 118, "symmetry": "B1u", "allowed_in": "infrared", "gruneisen_parameter": 0.1, "slope_cm-1_per_GPa": 0.3, "kinetic_energy_and_motion": "Te 97%"}, {"frequency_cm-1": 118, "symmetry": "Ag", "allowed_in": "Raman", "gruneisen_parameter": 0.3, "slope_cm-1_per_GPa": 1.3, "kinetic_energy_and_motion": "Te 96%"}, {"frequency_cm-1": 119, "symmetry": "B2g", "allowed_in": "Raman", "gruneisen_parameter": 0.2, "slope_cm-1_per_GPa": 0.8, "kinetic_energy_and_motion": "Te 94%"}, {"frequency_cm-1": 119, "symmetry": "B3g", "allowed_in": "Raman", "gruneisen_parameter": 0.0, "slope_cm-1_per_GPa": -0.2, "kinetic_energy_and_motion": "Te 93%"}, {"frequency_cm-1": 120, "symmetry": "B1g", "allowed_in": "Raman", "gruneisen_parameter": -0.2, "slope_cm-1_per_GPa": -0.9, "kinetic_energy_and_motion": "Te 88%"}, {"frequency_cm-1": 122, "symmetry": "Au", "allowed_in": "neither Raman nor infrared", "gruneisen_parameter": 0.4, "slope_cm-1_per_GPa": 2.2, "kinetic_energy_and_motion": "Te 50%, Ta 49%"}, {"frequency_cm-1": 124, "symmetry": "B1u", "allowed_in": "infrared", "gruneisen_parameter": 0.3, "slope_cm-1_per_GPa": 1.4, "kinetic_energy_and_motion": "Ta 51%, Te 48%"}, {"frequency_cm-1": 125, "symmetry": "B3u", "allowed_in": "infrared", "gruneisen_parameter": 0.3, "slope_cm-1_per_GPa": 1.7, "kinetic_energy_and_motion": "Te 83%, Ta 17%"}, {"frequency_cm-1": 126, "symmetry": "B2u", "allowed_in": "infrared", "gruneisen_parameter": 0.3, "slope_cm-1_per_GPa": 1.8, "kinetic_energy_and_motion": "Te 89%"}, {"frequency_cm-1": 127, "symmetry": "Ag", "allowed_in": "Raman", "gruneisen_parameter": 0.6, "slope_cm-1_per_GPa": 3.2, "kinetic_energy_and_motion": "Te 80%, Ta 20%"}, {"frequency_cm-1": 129, "symmetry": "B3g", "allowed_in": "Raman", "gruneisen_parameter": -0.4, "slope_cm-1_per_GPa": -2.3, "kinetic_energy_and_motion": "Ta 60%, Te 40%"}, {"frequency_cm-1": 131, "symmetry": "Au", "allowed_in": "neither Raman nor infrared", "gruneisen_parameter": -0.2, "slope_cm-1_per_GPa": -1.3, "kinetic_energy_and_motion": "Ta 62%, Te 38%"}, {"frequency_cm-1": 131, "symmetry": "B2g", "allowed_in": "Raman", "gruneisen_parameter": -0.1, "slope_cm-1_per_GPa": -0.6, "kinetic_energy_and_motion": "Ta 64%, Te 36%"}, {"frequency_cm-1": 132, "symmetry": "B1u", "allowed_in": "infrared", "gruneisen_parameter": -0.2, "slope_cm-1_per_GPa": -1.3, "kinetic_energy_and_motion": "Ta 59%, Te 41%"}, {"frequency_cm-1": 138, "symmetry": "B2g", "allowed_in": "Raman", "gruneisen_parameter": 0.5, "slope_cm-1_per_GPa": 3.0, "kinetic_energy_and_motion": "Ta 68%, Te 32%"}, {"frequency_cm-1": 138, "symmetry": "B3g", "allowed_in": "Raman", "gruneisen_parameter": 0.7, "slope_cm-1_per_GPa": 4.2, "kinetic_energy_and_motion": "Ta 72%, Te 28%"}, {"frequency_cm-1": 148, "symmetry": "Ag", "allowed_in": "Raman", "gruneisen_parameter": 0.3, "slope_cm-1_per_GPa": 1.9, "kinetic_energy_and_motion": "Te 58%, Ta 42%"}, {"frequency_cm-1": 150, "symmetry": "B1g", "allowed_in": "Raman", "gruneisen_parameter": 0.3, "slope_cm-1_per_GPa": 2.0, "kinetic_energy_and_motion": "Te 54%, Ta 46%"}, {"frequency_cm-1": 153, "symmetry": "B2u", "allowed_in": "infrared", "gruneisen_parameter": 0.3, "slope_cm-1_per_GPa": 2.2, "kinetic_energy_and_motion": "Ta 52%, Te 47%"}, {"frequency_cm-1": 159, "symmetry": "B3u", "allowed_in": "infrared", "gruneisen_parameter": 0.2, "slope_cm-1_per_GPa": 1.2, "kinetic_energy_and_motion": "Te 63%, Ta 36%"}, {"frequency_cm-1": 161, "symmetry": "B2u", "allowed_in": "infrared", "gruneisen_parameter": -0.2, "slope_cm-1_per_GPa": -1.1, "kinetic_energy_and_motion": "Te 72%, Ta 27%"}, {"frequency_cm-1": 162, "symmetry": "B3u", "allowed_in": "infrared", "gruneisen_parameter": 0.1, "slope_cm-1_per_GPa": 1.0, "kinetic_energy_and_motion": "Te 57%, Ta 42%"}, {"frequency_cm-1": 164, "symmetry": "Ag", "allowed_in": "Raman", "gruneisen_parameter": -0.3, "slope_cm-1_per_GPa": -2.2, "kinetic_energy_and_motion": "Te 96%"}, {"frequency_cm-1": 165, "symmetry": "B2u", "allowed_in": "infrared", "gruneisen_parameter": 0.2, "slope_cm-1_per_GPa": 1.3, "kinetic_energy_and_motion": "Te 74%, Ta 26%"}, {"frequency_cm-1": 165, "symmetry": "B1g", "allowed_in": "Raman", "gruneisen_parameter": -0.2, "slope_cm-1_per_GPa": -1.4, "kinetic_energy_and_motion": "Te 70%, Ta 30%"}, {"frequency_cm-1": 169, "symmetry": "B3u", "allowed_in": "infrared", "gruneisen_parameter": 0.3, "slope_cm-1_per_GPa": 1.8, "kinetic_energy_and_motion": "Te 81%, Ta 19%"}, {"frequency_cm-1": 172, "symmetry": "Ag", "allowed_in": "Raman", "gruneisen_parameter": 0.42, "slope_cm-1_per_GPa": 3.0, "kinetic_energy_and_motion": "Ta 60%, Te 40%"}, {"frequency_cm-1": 173, "symmetry": "B1g", "allowed_in": "Raman", "gruneisen_parameter": 0.28, "slope_cm-1_per_GPa": 2.0, "kinetic_energy_and_motion": "Te 59%, Ta 41%"}, {"frequency_cm-1": 178, "symmetry": "Ag", "allowed_in": "Raman", "gruneisen_parameter": 0.34, "slope_cm-1_per_GPa": 2.5, "kinetic_energy_and_motion": "Ta 61%, Te 39%"}, {"frequency_cm-1": 179, "symmetry": "B1g", "allowed_in": "Raman", "gruneisen_parameter": 0.46, "slope_cm-1_per_GPa": 3.5, "kinetic_energy_and_motion": "Ta 54%, Te 46%"}, {"frequency_cm-1": 192, "symmetry": "B3u", "allowed_in": "infrared", "gruneisen_parameter": 0.29, "slope_cm-1_per_GPa": 2.3, "kinetic_energy_and_motion": "Te 53%, Ta 47%"}, {"frequency_cm-1": 194, "symmetry": "B2u", "allowed_in": "infrared", "gruneisen_parameter": 0.25, "slope_cm-1_per_GPa": 2.0, "kinetic_energy_and_motion": "Te 54%, Ta 46%"}, {"frequency_cm-1": 200, "symmetry": "B1g", "allowed_in": "Raman", "gruneisen_parameter": 0.26, "slope_cm-1_per_GPa": 2.1, "kinetic_energy_and_motion": "Ta 72%, Te 28%"}, {"frequency_cm-1": 200, "symmetry": "Ag", "allowed_in": "Raman", "gruneisen_parameter": 0.48, "slope_cm-1_per_GPa": 4.0, "kinetic_energy_and_motion": "Ta 71%, Te 29%"}, {"frequency_cm-1": 210, "symmetry": "B3u", "allowed_in": "infrared", "gruneisen_parameter": 0.28, "slope_cm-1_per_GPa": 2.4, "kinetic_energy_and_motion": "Te 57%, Ta 43%"}, {"frequency_cm-1": 210, "symmetry": "B2u", "allowed_in": "infrared", "gruneisen_parameter": 0.3, "slope_cm-1_per_GPa": 2.6, "kinetic_energy_and_motion": "Te 58%, Ta 42%"}, {"frequency_cm-1": 220, "symmetry": "Ag", "allowed_in": "Raman", "gruneisen_parameter": 0.21, "slope_cm-1_per_GPa": 1.9, "kinetic_energy_and_motion": "Ta 55%, Te 45%"}, {"frequency_cm-1": 221, "symmetry": "B1g", "allowed_in": "Raman", "gruneisen_parameter": 0.25, "slope_cm-1_per_GPa": 2.3, "kinetic_energy_and_motion": "Ta 54%, Te 46%"}, {"frequency_cm-1": 574, "symmetry": "B2u", "allowed_in": "infrared", "gruneisen_parameter": 0.42, "slope_cm-1_per_GPa": 10.1, "kinetic_energy_and_motion": "B 98%; stretches Ta–B"}, {"frequency_cm-1": 574, "symmetry": "B3u", "allowed_in": "infrared", "gruneisen_parameter": 0.44, "slope_cm-1_per_GPa": 10.6, "kinetic_energy_and_motion": "B 98%; stretches Ta–B"}, {"frequency_cm-1": 610, "symmetry": "Au", "allowed_in": "neither Raman nor infrared", "gruneisen_parameter": 0.44, "slope_cm-1_per_GPa": 11.1, "kinetic_energy_and_motion": "B 98%; stretches Ta–B"}, {"frequency_cm-1": 610, "symmetry": "B1u", "allowed_in": "infrared", "gruneisen_parameter": 0.43, "slope_cm-1_per_GPa": 11.0, "kinetic_energy_and_motion": "B 98%; stretches Ta–B"}, {"frequency_cm-1": 707, "symmetry": "B2u", "allowed_in": "infrared", "gruneisen_parameter": -0.05, "slope_cm-1_per_GPa": -1.4, "kinetic_energy_and_motion": "B 97%; stretches Ta–B"}, {"frequency_cm-1": 707, "symmetry": "B3u", "allowed_in": "infrared", "gruneisen_parameter": -0.05, "slope_cm-1_per_GPa": -1.3, "kinetic_energy_and_motion": "B 97%; stretches Ta–B"}], "bulk_modulus_GPa": 24, "percent_change_of_axes_for_1_percent_of_volume": {"a": 0.7, "b": 0.13, "c": 0.17}}, "structure": {"cell": {"a": 11.26, "b": 16.856, "c": 3.601}, "sites": [["Ta", "4g", 0.1614, 0.0746, 0], ["Ta", "4h", 0.0752, 0.9289, 0.5], ["B", "2a", 0, 0, 0], ["Te", "4g", 0.1209, 0.6721, 0], ["Te", "4g", 0.2053, 0.8278, 0], ["Te", "4h", 0.0908, 0.1902, 0.5], ["Te", "4h", 0.1926, 0.4934, 0.5]], "relaxed_in": "r²SCAN+rVV10", "starting_structure": "a measured one from the Crystallography Open Database"}, "ground_state": {"method": "r²SCAN+rVV10", "program": "dft", "energy_above_hull_meV_per_atom": 0, "magnetic_order": "none"}, "notes_on_the_results": {"notes": ["If it's really a metal, free electrons largely hide the infrared lines.", "A separate calculation of its harmonic spectrum, by frozen waves, found no imaginary mode at its own wavevectors."]}, "run_times": {"this_property": ["r²SCAN+rVV10 relaxation in a fixed cell, 8 runs (26 atoms, 168 k-points): from 38 s (3 steps) to 4.0 min (4 steps) on 16 vCPUs, summing to 9.7 min.", "r²SCAN+rVV10 finite-difference Γ-point phonons with their ground state, 3 runs (26 atoms, 168 k-points): 33 to 35 min each on 16 vCPUs (AMD EPYC), summing to 1.7 h.", "Together these used 30 vCPU-hours."]}}